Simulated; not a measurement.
{"formula": "CsTmZnTe3", "space_group": "Cmcm", "property": "point defect", "of": {"defect": "Al on Zn's site"}, "method": {"name": "DD-RSH-CAM supercell at one k-point, with the atoms held where r²SCAN+rVV10 left them after a search in PBEsol, and corrected for its size", "program": "VASP 6.6.1, with our DFT code for the band gap and the permittivities, and pydefect 0.10.1 for the correction", "known_error": "Seventeen donors' levels were 0.19 eV from measured ones on average, but the six deeper than 0.1 eV were 0.4 off and the worst 1.7."}, "notes": ["Charges from +1 to −1 were calculated, in a supercell of 48 atoms whose images lie 10.6 Å apart. There, at one mean-value k-point, away from Γ, VASP relaxed eleven defect structures with PBEsol, and then, with r²SCAN+rVV10, the best at each charge that the defect held. A relaxation stops, often at its first step in the second functional, once it is predicted to gain under 4 meV more in the first or 8 meV in the second, and that gain is counted. One that runs out of steps may have up to 50 meV left. The size correction (after Kumagai and Oba) uses a static permittivity of 7.1 to 13.5 by axis.", "Only the nearest neighbours are listed, so longer bonds may be left out.", "The remaining notes are on the crystal's structure and ground state.", "Tm is calculated as trivalent, with its 4f electrons held in the core, so their moment and levels are left out. Its PAW file is pslibrary's, regenerated with an added f projector that was set by agreement with VASP.", "Tm's empty 4f level may really lie below the conduction band, and narrow the gap.", "The gap in r²SCAN+rVV10 is typically 20 to 30% too narrow, by our tests.", "With spin–orbit coupling a gap in r²SCAN+rVV10 is usually too narrow, so it needn't be nearer the real one than the gap without.", "The ground state's values with spin–orbit coupling are our DFT code's without it, plus the changes that VASP finds in r²SCAN, since our DFT code can't add it with our PAW files that hold 4f electrons in the core."], "caution": "The crystal's structure or ground state is in some doubt; see the notes after the results.", "structure": {"cell": {"a": 4.346, "b": 16.742, "c": 11.509}, "sites": [["Cs", "4c", 0, 0.2549, 0.25], ["Tm", "4a", 0, 0, 0], ["Zn", "4c", 0, 0.5401, 0.25], ["Te", "4c", 0, 0.9419, 0.25], ["Te", "8f", 0, 0.3784, 0.5547]], "relaxed_in": "r²SCAN+rVV10", "starting_structure": "a measured one from the Crystallography Open Database"}, "values": {"host_band_gap_eV": 2.46, "stable_charges": [1, -1], "transition_levels": [{"charges": "+1/-1", "above_valence_band_eV": 2.25, "below_conduction_band_eV": 0.21}]}, "ground_state": {"method": "r²SCAN+rVV10", "program": "our DFT code", "energy_above_hull_meV_per_atom": 0, "magnetic_order_without_4f_moments": "none"}, "notes_on_the_results": {"notes": ["VASP then ran DD-RSH-CAM on two of the defect's structures and on the perfect cell, with the atoms held. Those are the states that were stable in r²SCAN or might become so, and the hybrid hasn't tested any other charge. The valence-band top is the perfect cell's highest level, moved by r²SCAN's step from its k-point to the true top, and the gap of 2.5 eV is DD-RSH-CAM's by our DFT code. These values leave out spin–orbit coupling, which narrows the ground state's gap by 0.24 eV. The 4f electrons of Tm are held in the core, so any band edge, level or trapping that they would bring is left out. DD-RSH-CAM's share of exact exchange falls from 100% at short range to 16% at long range, which is the inverse of the crystal's electronic permittivity, and is half way between at 0.4 Å.", "As the Fermi level rises through the gap, the defect's charge goes from +1 to −1. (+1/−1) lies 2.25 eV above the valence-band top and 0.21 eV below the conduction-band bottom. It takes more than one electron at once (negative U), and there the charge 0 lies 0.16 eV higher by a hydrogen-like estimate.", "Counting from the valence-band top, the study from r²SCAN+rVV10's energies, in HSE06's gap of 2.1 eV, has (+1/−1) at 1.93 eV. That puts (+1/−1) 0.16 eV below HSE06's conduction-band bottom.", "At a charge of +1, it has 4 Te at 2.61 to 2.68 Å, where Zn had 4 Te at 2.63 to 2.72 Å. At a charge of −1, it has 4 Te at 2.71 to 2.88 Å and 2 Tm at 3.08 Å, where Zn had 4 Te at 2.63 to 2.72 Å, and lies 0.5 Å off the site.", "The remaining notes are on the crystal's structure and ground state.", "The ground state's band edges weren't searched for again with spin–orbit coupling, so its gap with that may be too wide."]}, "run_times": {"this_property": ["Our DFT code, r²SCAN DFPT permittivity and Born charges with their ground state (12 atoms, 48 k-points, 768-point k-mesh for the field's response in a reduced basis): 4.7 min on 16 vCPUs (AMD EPYC).", "Our DFT code, RPA@r²SCAN dielectric matrix at one q-point with its ground state (12 atoms, 3 k-points, 1,747 empty bands, 150 eV screening cutoff): 87 s on 16 vCPUs (AMD EPYC).", "Our DFT code, DD-RSH-CAM single point (12 atoms, 24 k-points): 72 s on 16 vCPUs (AMD EPYC).", "Our DFT code, DD-RSH-CAM's screened stand-in single point with band energies (12 atoms, 24 k-points, bands at 1 k-point): 2.9 min on 16 vCPUs (Intel Xeon).", "Our DFT code, r²SCAN single point, 2 runs (12 atoms): 7 s (24 k-points) and 13 s (120 k-points) on 4 vCPUs (AMD EPYC).", "Our DFT code, r²SCAN single point with band energies (12 atoms, 24 k-points, bands at 49 k-points): 9 s on 16 vCPUs (Intel Xeon).", "Our DFT code, r²SCAN single point with band energies, 2 runs (12 atoms): 7 s (24 k-points, bands at 8 k-points) and 18 s (81 k-points, bands at 4 k-points) on 4 vCPUs.", "Our DFT code, HSE06 single point with band energies (12 atoms, 24 k-points, bands at 1 k-point): 2.1 min on 16 vCPUs (Intel Xeon).", "Our DFT code, r²SCAN DFPT Γ-point phonons, permittivity and Born charges with their ground state (12 atoms, 48 k-points, 768-point k-mesh for the field's response in a reduced basis): 4.2 min on one H100 GPU.", "pydefect, finite-size charge corrections, 12 runs: 2 to 3 s each on 4 vCPUs, summing to 31 s.", "Its runs, timed or not, include those on the perfect crystal, and the semilocal search for the defect's structures."]}}